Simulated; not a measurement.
{"formula": "C4H8N10O2", "space_group": "P-1", "property": "band gap under pressure", "method": {"name": "r²SCAN+rVV10, from cells of slightly less and more volume with the shape and atoms relaxed, at 0 K", "program": "dft", "known_error": "In our tests of r²SCAN on nine mostly stiff crystals without moments, the gap's dE/d ln V was on average 1.0 eV from the measured one and its dE/dP 7 meV per GPa, though a soft crystal's error per GPa can be many times that."}, "notes": ["Its molecules, chains or layers are only weakly bound to one another, so the modulus, and any slope per GPa, is rough.", "The remaining notes are on the crystal's structure and ground state.", "In a crystal of molecules, the gap in r²SCAN+rVV10 was typically 35 to 45% narrower than by G₀W₀ in our tests."], "caution": "Some of these results are doubtful; see the notes after them.", "structure": {"cell": {"a": 7.413, "b": 8.191, "c": 8.296, "alpha": 63.01, "beta": 72.63, "gamma": 82.6}, "sites": [["C", "2i", 0.022, 0.1757, 0.1916], ["C", "2i", 0.1247, 0.7576, 0.5636], ["C", "2i", 0.3343, 0.7688, 0.019], ["C", "2i", 0.4624, 0.696, 0.7784], ["H", "2i", 0.1094, 0.1918, 0.0548], ["H", "2i", 0.1613, 0.173, 0.7169], ["H", "2i", 0.1558, 0.3965, 0.6448], ["H", "2i", 0.2506, 0.7606, 0.1539], ["H", "2i", 0.2996, 1.0025, 0.4346], ["H", "2i", 0.4351, 0.3823, 0.7227], ["H", "2i", 0.4392, 0.1524, 0.786], ["H", "2i", 0.4593, 0.3071, 0.5582], ["O", "2i", 0.1745, 0.6793, 0.462], ["O", "2i", 0.4961, 0.6071, 0.6839], ["N", "2i", 0.0169, 0.2991, 0.2635], ["N", "2i", 0.1022, 0.9528, 0.6939], ["N", "2i", 0.118, 0.4552, 0.1915], ["N", "2i", 0.1894, 0.9142, 0.5447], ["N", "2i", 0.193, 0.2758, 0.7423], ["N", "2i", 0.2308, 0.4826, 0.0352], ["N", "2i", 0.3332, 0.6377, 0.9587], ["N", "2i", 0.3969, 0.2802, 0.6982], ["N", "2i", 0.4536, 0.8973, 0.8895], ["N", "2i", 0.466, 0.1449, 0.2606]], "relaxed_in": "r²SCAN+rVV10", "starting_structure": "a measured one from the Crystallography Open Database"}, "values": {"gap_slope_with_pressure_meV_per_GPa": 2.8, "gap_slope_with_log_volume_eV": -0.06, "least_direct_gap_slope_with_log_volume_eV": -0.06, "hydrostatic_bulk_modulus_GPa": 20.8}, "ground_state": {"method": "r²SCAN+rVV10", "program": "dft", "energy_above_hull_meV_per_atom": 317, "band_gap_eV": 2.17, "magnetic_order": "none"}, "notes_on_the_results": {"notes": ["With 2% less and more volume (steps of 0.02 in ln V), and the shape and atoms relaxed, the pressure changes by +0.45 and −0.38 GPa, which is a bulk modulus of 20.8 GPa. Each 1% of volume changes a by 0.74%, b by 0.16% and c by 0.32%, and the angles too.", "The r²SCAN+rVV10 gap changes by +1 meV when squeezed and by −2 meV when stretched, so dE/d ln V is −0.06 eV and dE/dP is 2.8 meV per GPa.", "The gap stays direct, so the least direct gap has nearly the same slope.", "A slope of under 1 eV in the volume is within the method's error, so even its sign is unsure.", "The remaining notes are on the crystal's structure and ground state.", "Its volume ends 5% smaller than in the measured structure from which it began. The calculation leaves out thermal and zero-point expansion."]}, "run_times": {"this_property": ["r²SCAN+rVV10 relaxation in a fixed cell, 11 runs (48 atoms, 100 k-points): from 30 s (1 step) to 2.1 min (10 steps) on 16 vCPUs (Intel Xeon), summing to 16 min.", "r²SCAN+rVV10 single point with band energies, 3 runs (48 atoms): from 12 s (36 k-points, bands at 76 k-points) to 15 s (3×3×3 k-mesh, bands at 52 k-points) on 16 vCPUs (Intel Xeon), summing to 40 s.", "Together these used 4.5 vCPU-hours."]}}